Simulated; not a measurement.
{"formula": "Mg3Ir3Ga2B", "space_group": "P-62m", "property": "electric field gradients and quadrupole couplings", "method": {"name": "r²SCAN", "program": "dft", "known_error": "These runs use's own PAW data, which differ from the ground state's."}, "notes": ["The gradients are for atoms at rest. Vzz is the tensor's principal value of largest size. A coupling is the size of eQVzz/h, for the isotope's tabulated quadrupole moment Q (Stone, IAEA, INDC(NDS)-0833, 2021).", "Spin–orbit coupling is left out, which can move the gradients at and beside Ir. In our tests it moved some heavy elements' by next to nothing, and Bi's in Bi₂Se₃ by over half."], "caution": "Some of these results are doubtful; see the notes after them.", "structure": {"cell": {"a": 6.824, "c": 3.12}, "sites": [["Mg", "3f", 0.3767, 0, 0], ["Ir", "3g", 0.7578, 0, 0.5], ["Ga", "2d", "1/3", "2/3", 0.5], ["B", "1a", 0, 0, 0]], "relaxed_in": "r²SCAN", "starting_structure": "a calculated one from the Alexandria database"}, "values": {"sites": {"Mg": {"Vzz_1e21_V_per_m2": -0.41, "asymmetry": 0.71, "isotope": "25Mg", "quadrupole_coupling_size_MHz": 1.98, "highest_NQR_line_MHz": 0.549}, "Ir": {"Vzz_1e21_V_per_m2": 14.3, "asymmetry": 0.29, "Vzz_axis": "along c", "isotope": "191Ir", "quadrupole_coupling_size_MHz": 283, "highest_NQR_line_MHz": 143}, "Ga": {"Vzz_1e21_V_per_m2": 13.6, "asymmetry": 0.0, "isotope": "69Ga", "quadrupole_coupling_size_MHz": 56.1, "highest_NQR_line_MHz": 28.1}, "B": {"Vzz_1e21_V_per_m2": -0.48, "asymmetry": 0.0, "isotope": "11B", "quadrupole_coupling_size_MHz": 0.473, "highest_NQR_line_MHz": 0.236}}}, "ground_state": {"method": "r²SCAN", "program": "dft", "energy_above_hull_meV_per_atom": 97, "magnetic_order": "none"}, "notes_on_the_results": {"notes": ["By Löwdin's projections in the DFT code, Ir's d orbitals hold 8.20 electrons, and dxy + dx²−y² − (dxz + dyz)/2 − dz² is +0.03, with z along the axis of Vzz. These counts move charge from anions to cations, so they compare only between sites with like neighbours, and to about 0.03 electron. A positive imbalance makes Vzz more positive, but uneven p orbitals, which aren't counted, often outweigh it.", "The gradient at Ir is less sure than the known error says.", "At Mg, Ga and B, a coarser mesh of k-points may change the gradient by up to a quarter, or by 0.04 × 10²¹ V/m² where it is small."]}, "run_times": {"this_property": ["r²SCAN single point with electric field gradients (9 atoms, 3,744 k-points): 93 s on 4 vCPUs (Intel Xeon).", "r²SCAN single point with electric field gradients on a coarser k-mesh as a check (9 atoms, 2,000 k-points): 66 s on 4 vCPUs (Intel Xeon).", "r²SCAN single point (9 atoms, 1,024 k-points): 41 s on 4 vCPUs (Intel Xeon).", "Together these used 13 vCPU-minutes."]}}